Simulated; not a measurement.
{"formula": "Fe2RhO", "space_group": "P3m1", "property": "altermagnetism and spin splitting", "method": {"name": "r²SCAN", "program": "our DFT code", "known_error": "Its classing of a given order agreed with a second analysis for all 137 antiferromagnets in our tests, so it is as sure as the calculated order and structure."}, "notes": ["These values belong to the calculated collinear order, which may well not be the real one, and another order would have others.", "The remaining notes are on the crystal's structure and ground state.", "r²SCAN can give a metal moments that are too large, or that the real one lacks, and can choose the wrong order."], "caution": "The crystal's structure or ground state is in some doubt; see the notes after the results.", "structure": {"cell": {"a": 2.822, "c": 7.063}, "sites": [["Fe", "1a", 0, 0, 0], ["Fe", "1b", "1/3", "2/3", 0.426], ["Rh", "1c", "2/3", "1/3", 0.7146], ["O", "1a", 0, 0, 0.2635]], "relaxed_in": "r²SCAN", "starting_structure": "a calculated one from the Open Quantum Materials Database"}, "values": {"is_altermagnet": false, "largest_spin_moment_within_a_sphere_μB": 3.37}, "ground_state": {"method": "r²SCAN", "program": "our DFT code", "energy_above_hull_meV_per_atom": 229, "magnetic_order": "antiferromagnetic"}, "repeats": [{"of": "an analysis of altermagnetism", "report": ["VASP calculated it again in r²SCAN, from its magnetic order and with no atom moved. The largest moment in an atom's sphere is 3.37 μB, where it was 3.37.", "Spin symmetry: it isn't an altermagnet, since a translation takes one spin's atoms to the other's, which makes the two spins' bands the same at every k-point. None of the orders that the ground state searched is one.", "VASP made no search of its own for magnetic orders."], "run_times": {"this_calculation": ["VASP, r²SCAN single point (8 atoms, 98 k-points, spin-polarised, light settings): 5.7 min on 4 vCPUs (AMD EPYC).", "VASP, r²SCAN single point (8 atoms, 576 k-points, spin-polarised): 8.6 min on 16 vCPUs (AMD EPYC).", "Together these used 2.7 vCPU-hours."]}}], "notes_on_the_results": {"notes": ["In the calculated order, spins are parallel out to 2.82 Å, and opposed in all of the Fe1–Fe2 pairs at 3.42 Å and in none at 4.37 Å. An element's sites are numbered as they come in the structure. The real crystal's pattern can be another.", "It isn't an altermagnet, since a translation takes one spin's atoms to the other's, which makes the two spins' bands the same at every k-point. None of the orders that were searched is one.", "The remaining notes are on the crystal's structure and ground state.", "The ground state leaves out spin–orbit coupling, which is strong on Rh, and can change or remove the moments, and with them the order and any gap."]}}